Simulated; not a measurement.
{"formula": "Mg4Se3S", "space_group": "R3m", "property": "Seebeck coefficient against doping and temperature", "of": {"carriers": "electrons"}, "method": {"name": "Boltzmann equation at a constant relaxation time, on r²SCAN's bands with spin–orbit coupling and without rVV10", "program": "The DFT code and BoltzTraP2 26.3.1", "known_error": "In our only tests with gaps over 1 eV in r²SCAN, on three oxides and TiCoSb, whose gaps reach 2.2 eV, it fell short of all 14 measured coefficients, typically by a third. Our checks add no k-points between the lines that a note describes, so a value can occasionally be off by several times what they show, above all where many bands cross near an edge, as in a supercell."}, "notes": ["Each mass is that of one parabolic band with as many electrons and the same conductivity or Seebeck coefficient.", "The values without an axis are for grains of all orientations side by side.", "While one sign of carrier conducts, the coefficient depends on how the relaxation time changes with energy, and not on its length. The second set of values has scattering in proportion to the density of states, which in doped crystals missed measurements by more, nearly always falling short, and sometimes had the wrong sign.", "Doping only moves the Fermi level in the static crystal's bands, which is crude at 10²¹ per cm³. Phonon drag and polarons are left out, and whether the crystal can be so doped or so heated isn't calculated.", "The remaining notes are on the crystal's structure and ground state.", "The gap in r²SCAN+rVV10 is typically 20 to 30% too narrow, by our tests."], "caution": "Some of these results are doubtful; see the notes after them.", "values": {"net_doping_per_cm3": [1e+18, 1e+19, 1e+20, 1e+21], "seebeck_coefficient_microvolt_per_K": {"300 K": [-308, -132, -35, null], "600 K": [-399, -209, -79, null], "900 K": [-462, -270, -128, null]}, "seebeck_coefficient_with_scattering_by_density_of_states_microvolt_per_K": {"300 K": [-263, -95, -15, null], "600 K": [-348, -162, -24, null], "900 K": [-398, -205, -42, null]}, "seebeck_coefficient_by_axis_microvolt_per_K": {"a": {"300 K": [-308, -132, -35, null], "600 K": [-399, -210, -80, null], "900 K": [-462, -270, -130, null]}, "c": {"300 K": [-308, -132, -35, null], "600 K": [-399, -209, -78, null], "900 K": [-461, -269, -124, null]}}, "conductivity_over_relaxation_time_1e18_per_ohm_m_s": {"300 K": [0.12, 1.1, 9.9, null], "600 K": [0.11, 1.1, 9.7, null], "900 K": [0.11, 1.0, 9.2, null]}, "conductivity_over_relaxation_time_by_axis_1e18_per_ohm_m_s": {"a": {"300 K": [0.12, 1.1, 9.8, null], "600 K": [0.11, 1.1, 9.6, null], "900 K": [0.11, 1.0, 9.2, null]}, "c": {"300 K": [0.12, 1.2, 10, null], "600 K": [0.11, 1.1, 9.8, null], "900 K": [0.11, 1.1, 9.2, null]}}, "fermi_level_above_the_conduction_band_bottom_eV": {"300 K": [-0.02, 0.06, 0.3, null], "600 K": [-0.11, 0.03, 0.29, null], "900 K": [-0.21, -0.02, 0.26, null]}, "conductivity_mass_in_electron_masses": {"300 K": [0.24, 0.25, 0.28, null], "600 K": [0.25, 0.26, 0.29, null], "900 K": [0.27, 0.27, 0.31, null]}, "seebeck_mass_in_electron_masses": {"300 K": [0.23, 0.24, 0.25, null], "600 K": [0.24, 0.24, 0.3, null], "900 K": [0.26, 0.27, 0.35, null]}, "highest_power_factor_over_relaxation_time_1e10_W_per_m_K2_s": {"300 K": 4.6, "600 K": 15, "900 K": 30}, "doping_at_that_power_factor_per_cm3": {"300 K": 3e+20, "600 K": 3e+20, "900 K": 4e+20}, "seebeck_coefficient_at_that_power_factor_microvolt_per_K": {"300 K": -43, "600 K": -75, "900 K": -100}, "with_a_coefficient_of_at_least_100_microvolt_per_K": {"highest_power_factor_over_relaxation_time_1e10_W_per_m_K2_s": {"300 K": 2.0, "600 K": 5.6}, "doping_at_that_power_factor_per_cm3": {"300 K": 1e+19, "600 K": 4e+19}, "seebeck_coefficient_at_that_power_factor_microvolt_per_K": {"300 K": -134, "600 K": -122}}, "gap_of_these_bands_eV": 3.26}, "structure": {"cell": {"a": 4.14, "c": 40.621}, "sites": [["Mg", "3a", 0, 0, 0], ["Mg", "3a", 0, 0, 0.2483], ["Mg", "3a", 0, 0, 0.4965], ["Mg", "3a", 0, 0, 0.7447], ["Se", "3a", 0, 0, 0.1851], ["Se", "3a", 0, 0, 0.4334], ["Se", "3a", 0, 0, 0.9368], ["S", "3a", 0, 0, 0.6845]], "relaxed_in": "r²SCAN+rVV10", "starting_structure": "a calculated one from the Materials Project"}, "ground_state": {"method": "r²SCAN+rVV10", "program": "dft", "energy_above_hull_meV_per_atom": 39, "magnetic_order": "none"}, "notes_on_the_results": {"notes": ["The bands have a gap of 3.26 eV, against a gap of 3.39 eV without spin–orbit coupling.", "The sums count the calculated bands' states within 1.2 eV of the band edges, with BoltzTraP2's limit on the Fermi function's argument (fd._FD_XMAX) set to 60. For the second set, our script finds the mean squared velocity at each energy in bins of 0.005 meV, on up to eight randomly shifted k-meshes.", "BoltzTraP2 interpolated the bands from 628 k-points that symmetry leaves distinct, and misses further points near the edges by about 1 meV. The crystal's lattice planes lie up to 13.5 Å apart, so each k-point near a band edge was put on a line of 16 across the zone, at right angles to those planes. As a check, the sums were repeated with lines of half as many, and with a Fourier series that is smoother from one line to the next, each time with other random shifts. That changes the given tables of Seebeck coefficients and conductivities by 2% or less, with a coefficient's size taken as at least 86 μV/K and at most 500.", "A null Seebeck coefficient at one doping is where the Fermi level would lie over 0.5 eV beyond the gap, which wasn't calculated.", "The highest power factor is sought among the dopings of 10¹⁷ to 10²¹ per cm³ that give the coefficient the carriers' own sign, and leave the Fermi level within 0.5 eV of the gap. At 300, 600 and 900 K it is still rising at one of those limits. At 300 and 600 K its coefficient is under 100 μV/K in size, so the carriers' own conduction of heat would leave a poor thermoelectric.", "The remaining notes are on the crystal's structure and ground state.", "Another structure of this formula, one from Alexandria in space group Pmn2_1, lies 11 meV per atom below the crystal."]}, "run_times": {"this_property": ["r²SCAN single point, 2 runs (8 atoms): 7 s (64 k-points) and 10 s (196 k-points) on 4 vCPUs (AMD EPYC).", "r²SCAN single point with band energies, 2 runs (8 atoms, 64 k-points): 7 s (bands at 8 k-points) and 14 s (bands at 41 k-points) on 4 vCPUs (AMD EPYC).", "r²SCAN+SOC single point with band energies, 3 runs (8 atoms, 64 k-points): from 5 s (bands at 18 k-points) to 11 s (bands at 24 k-points) on 16 vCPUs, summing to 24 s.", "r²SCAN+SOC single point with band energies, 3 runs (8 atoms, 64 k-points, bands at 189 k-points): 2.0 to 2.7 min each on 4 vCPUs (Intel Xeon), summing to 7.2 min.", "BoltzTraP2, band interpolation and Boltzmann transport, 3 runs (8 atoms, 24 bands): from 26 s (320 irreducible k-points) to 44 s (628 irreducible k-points) on 4 vCPUs (AMD EPYC), summing to 1.9 min.", "Together these used 45 vCPU-minutes."]}}